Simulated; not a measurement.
{"formula": "KCaInSe3", "space_group": "Cmcm", "property": "relaxed structure and formation energy", "method": {"name": "r²SCAN+rVV10", "program": "dft"}, "notes": ["A learned potential took the relaxation's first steps, and DFT finished it. No distortion of lower symmetry was looked for, except any that an order of spins or orbitals brings, so the crystal may be unstable against one.", "The hull is built from a list of measured and predicted phases of these elements, in the same method. Most of those were relaxed by a learned potential and then loosely by DFT, which in a few left the potential's cell as it was.", "A label such as Se1 counts that element's sites, in the structure's order.", "The formation energy is relative to bcc K, fcc Ca, fcc In and trigonal Se.", "Our list of phases has no other structure of this formula, so none was compared.", "The gap in r²SCAN+rVV10 is typically 20 to 30% too narrow, by our tests."], "structure": {"cell": {"a": 4.235, "b": 14.697, "c": 11.434}, "sites": [["K", "4c", 0, 0.252, 0.25], ["Ca", "4a", 0, 0, 0], ["In", "4c", 0, 0.5393, 0.25], ["Se", "4c", 0, 0.9282, 0.25], ["Se", "8f", 0, 0.3678, 0.564]], "relaxed_in": "r²SCAN+rVV10", "before_relaxation": {"source": "a calculated one from the Alexandria database", "space_group": "Cmcm", "cell": {"a": 4.27, "b": 15.272, "c": 11.722}, "sites": [["K", "4c", 0, 0.2465, 0.25], ["Ca", "4a", 0, 0, 0], ["In", "4c", 0, 0.5346, 0.25], ["Se", "4c", 0, 0.9263, 0.25], ["Se", "8f", 0, 0.3737, 0.5674]]}}, "values": {"formation_energy_eV_per_atom": -1.456, "energy_above_hull_meV_per_atom": 62, "cohesive_energy_eV_per_atom": 3.77, "band_gap_eV": 1.76, "gap_is_direct": true, "least_direct_gap_eV": 1.76, "density_g_per_cm3": 4.02, "volume_Å3_per_atom": 29.65, "magnetic_order": "none", "dimensions_of_bonding": 3, "is_polar": false, "nearest_neighbours_Å": {"In–Se": 2.53, "Ca–Se": 2.97, "K–Se": 3.34}, "neighbours": {"K": "8 Se (2 at 3.34, 4 at 3.48 and 2 at 3.97 Å) and 2 In at 3.78 Å [1 more Se at 4.76 Å]", "Ca": "6 Se (4 at 2.97 and 2 at 3.05 Å) [CaSe₆ octahedron]", "In": "4 Se (2 at 2.53 and 2 at 2.67 Å) [InSe₄ tetrahedron, angles 105 to 115°]", "Se1": "2 In at 2.67 Å (105° apart), 2 Ca at 3.05 Å and 2 K at 3.34 Å", "Se2": "1 In at 2.53 Å, 2 Ca at 2.97 Å and 3 K (2 at 3.48 and 1 at 3.97 Å)"}, "shortest_distances_of_other_pairs_Å": {"Ca–In": 3.6}, "lowest_mixture_of_other_formulas": [{"formula": "KInSe2", "space_group": "I4/mcm", "share_of_atoms": 0.667, "formation_energy_eV_per_atom": -1.109, "structure_is_by_analogy": true}, {"formula": "CaSe", "space_group": "Fm-3m", "share_of_atoms": 0.333, "formation_energy_eV_per_atom": -2.337, "structure_is_from": "the Materials Project"}], "energy_above_that_mixture_meV_per_atom": 62}, "notes_on_the_results": {"notes": ["Through its 6 Se, Ca shares edges with 2 Ca and 4 In, and corners with 2 Ca (Ca–Se–Ca 139°). Through its 4 Se, In shares edges with 4 Ca, and corners with 2 In (In–Se–In 105°). That count leaves out K.", "The KInSe₂ in the mixture lies 14 meV per atom below a measured form, which is in space group C2/c (COD 1526917).", "No moments survive from a start with parallel spins.", "The band gap is direct, at Γ."], "on_the_method": {"known_error": "On compounds with a large volume per atom in our tests, it missed measured formation enthalpies by 0.06 eV per atom and volumes by 1.7% on average. Its competing phases and elements may have used any of our builds. Put on one zero, their energies agreed within 0.13 meV per atom in nine of ten, but about one magnetic run in fifty ended in another state."}}, "run_times": {"relaxation_and_ground_state": ["The learned potential PET-MAD, first guess at the structure, which DFT may not use (12 atoms): 10 s on 4 vCPUs (AMD EPYC).", "r²SCAN+rVV10 single point, 2 runs (12 atoms): 15 s (24 k-points, spin-polarised) and 27 s (120 k-points) on 4 vCPUs (Intel Xeon).", "r²SCAN+rVV10 relaxation (12 atoms, 24 k-points, 7 steps): 31 s on 4 vCPUs (Intel Xeon).", "r²SCAN+rVV10 single point with band energies (12 atoms, 24 k-points, bands at 56 k-points): 11 s on 16 vCPUs (Intel Xeon).", "r²SCAN+rVV10 single point with band energies (12 atoms, 24 k-points, bands at 4 k-points): 16 s on 4 vCPUs (Intel Xeon).", "Together these used 9.5 vCPU-minutes."]}}